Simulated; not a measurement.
{"formula": "SrMnF6", "space_group": "Fm-3m", "property": "phonon spectrum", "method": {"name": "harmonic phonons by finite displacements in r²SCAN+U", "program": "Our DFT code for the forces and phonopy 4.13 for the interpolation, with our own scripts for the force constants and sums", "known_error": "In our tests of r²SCAN, 11 of 136 crystals with a measured structure had an imaginary mode, and in 7 crystals whose lowest mode was at 20i to 73i cm⁻¹, VASP's lay within 9 cm⁻¹ of it."}, "notes": ["The force constants are from frozen waves at 4 distinct wavevectors, on a superlattice that is at least 11 Å across.", "Its magnetic state has less symmetry than its space group, as has any distortion that comes with it, which can split modes, and where it makes two kinds of one named point, the softer is listed.", "The LO–TO splitting is from Born charges and ε∞ found by perturbation theory in our DFT code with PBEsol+U, on the crystal as relaxed in PBEsol+U, with a U of 3.9 eV on Mn, so the longitudinal modes and the highest frequency are less sure than the rest.", "The optical frequencies at Γ are without the shift of the longitudinal modes.", "The zone's boundary is listed only where a wave doubles the cell.", "The dispersion's lines are in the reciprocal axes of the conventional cell, and run from Γ up to the wave that doubles the primitive cell. A point with * is interpolated, which is least sure for the lowest branches, and can make a real mode imaginary. At ζ = 0 the longitudinal modes have their shift for that direction. The moments make some equivalent directions unlike. Each line is only one of those, and its indices don't say which.", "A negative frequency is an imaginary one.", "The remaining notes are on the crystal's structure and ground state.", "In our tests on five chlorides and bromides, the gap in r²SCAN with a U was up to 1.5 eV too narrow. We have tested no fluoride, whose gap may be several eV too narrow.", "r²SCAN+U can choose the wrong magnetic order, or give one to a crystal that really has none."], "caution": "Some of these results are doubtful; see the notes after them.", "structure": {"cell": {"a": 8.424}, "sites": [["Sr", "4a", 0, 0, 0], ["Mn", "4b", 0.5, 0.5, 0.5], ["F", "24e", 0.2854, 0, 0]], "relaxed_in": "r²SCAN+U (U = 1.7 eV on Mn)", "starting_structure": "a calculated one from the Alexandria database"}, "values": {"has_imaginary_modes": true, "most_imaginary_frequency_cm-1": -34, "most_imaginary_at": "Γ", "highest_frequency_cm-1": 706, "optical_frequencies_at_gamma_cm-1": [-34, -34, -34, 162, 162, 162, 198, 198, 198, 277, 277, 277, 335, 335, 335, 529, 529, 608, 608, 608, 645], "highest_longitudinal_frequency_at_gamma_cm-1": 701, "frequencies_at_zone_boundary_cm-1": {"X": [-33, 35, 35, 49, 49, 65, 160, 160, 161, 201, 202, 202, 267, 267, 280, 336, 336, 343, 529, 575, 614, 614, 628, 641], "L": [2, 25, 25, 102, 102, 124, 141, 141, 169, 196, 204, 204, 271, 271, 280, 331, 331, 340, 526, 526, 611, 611, 643, 706]}, "dispersion_cm-1": {"(ζ, 0, 0)": {"ζ = 0": [-34, -34, -34, 0, 0, 0, 162, 162, 198, 198, 198, 206, 277, 277, 277, 335, 335, 335, 529, 529, 608, 608, 645, 701], "ζ = 1/4*": [-34, -27, -26, 23, 23, 61, 162, 162, 195, 198, 199, 199, 276, 276, 278, 333, 336, 336, 530, 531, 609, 609, 644, 698], "ζ = 1/2*": [-33, 22, 22, 36, 36, 108, 163, 163, 164, 199, 200, 200, 272, 272, 279, 333, 337, 337, 531, 538, 612, 612, 643, 683], "ζ = 3/4*": [-33, 37, 37, 43, 43, 96, 154, 161, 161, 200, 201, 201, 269, 269, 280, 337, 337, 339, 530, 556, 614, 614, 641, 653], "ζ = 1": [-33, 35, 35, 49, 49, 65, 160, 160, 161, 201, 202, 202, 267, 267, 280, 336, 336, 343, 529, 575, 614, 614, 628, 641]}, "(ζ, ζ, 0)": {"ζ = 0": [-34, -34, -34, 0, 0, 0, 162, 162, 198, 198, 198, 206, 277, 277, 277, 335, 335, 335, 529, 529, 608, 608, 645, 701], "ζ = 1/4*": [-28, -24, -20, 32, 61, 69, 154, 163, 194, 198, 199, 200, 276, 276, 277, 332, 335, 337, 527, 531, 608, 611, 644, 700], "ζ = 1/2*": [18, 20, 27, 54, 100, 114, 139, 163, 164, 198, 201, 204, 272, 274, 275, 330, 336, 340, 525, 535, 610, 618, 642, 688], "ζ = 3/4*": [-19, 42, 44, 63, 70, 83, 153, 159, 162, 201, 201, 204, 268, 270, 277, 333, 337, 342, 527, 550, 612, 624, 639, 653], "ζ = 1": [-33, 35, 35, 49, 49, 65, 160, 160, 161, 201, 202, 202, 267, 267, 280, 336, 336, 343, 529, 575, 614, 614, 628, 641]}, "(ζ, ζ, ζ)": {"ζ = 0": [-34, -34, -34, 0, 0, 0, 162, 162, 198, 198, 198, 206, 277, 277, 277, 335, 335, 335, 529, 529, 608, 608, 645, 701], "ζ = 1/8*": [-31, -30, -30, 34, 34, 40, 160, 160, 198, 199, 199, 203, 277, 277, 278, 334, 334, 336, 529, 529, 608, 608, 644, 702], "ζ = 1/4*": [-24, -17, -17, 65, 65, 77, 155, 155, 193, 197, 201, 201, 274, 274, 278, 333, 333, 338, 528, 528, 609, 609, 644, 704], "ζ = 3/8*": [-13, 19, 19, 90, 90, 108, 147, 147, 179, 196, 203, 203, 272, 272, 280, 332, 332, 339, 527, 527, 610, 610, 643, 705], "ζ = 1/2": [2, 25, 25, 102, 102, 124, 141, 141, 169, 196, 204, 204, 271, 271, 280, 331, 331, 340, 526, 526, 611, 611, 643, 706]}}, "density_of_states": {"bin_width_cm-1": 40, "percent_of_modes": [8, 8, 6, 7, 10, 8, 12, 0, 12, 0, 0, 0, 0, 8, 0, 9, 6, 2], "percent_imaginary": 3.8}, "mean_frequency_cm-1": null, "zero_point_energy_meV_per_atom": null, "vibrational_entropy_J_per_K_mol_atoms": null, "isochoric_heat_capacity_J_per_K_mol_atoms": null}, "ground_state": {"method": "r²SCAN+U", "program": "our DFT code", "energy_above_hull_meV_per_atom": 48, "magnetic_order": "antiferromagnetic", "kind_of_order_is_decided_in_this_method": false}, "notes_on_the_results": {"notes": ["There are imaginary modes at 2 of the 4 wavevectors that were calculated. The lowest calculated mode is 34i cm⁻¹ at Γ. It has 100% of its kinetic energy on F. F moves furthest. So the crystal would distort at 0 K, unless zero-point motion prevents it. Heat can make such a structure stable, which harmonic phonons can't show.", "The sums over the modes don't count as values, since they need every mode to be real. With every imaginary mode, which is 3.8% of all, taken as a real one of the same size, the sums over the zone give a mean frequency of 285 cm⁻¹, a zero-point energy of 53.0 meV per atom, and at 298 K an entropy of 29.5 and a heat capacity of 20.5 J/(K·mol of atoms). The lowest gap in the spectrum runs from 124 to 139 cm⁻¹.", "The forces are those of its calculated antiferromagnetic order at 0 K.", "The remaining notes are on the crystal's structure and ground state.", "The crystal lies 48 meV per atom above another structure of this formula, one built by analogy with a form of SrCrF₆, in space group R-3m.", "The magnetic order is undecided, since the lowest states are too close to rank with confidence.", "The gap depends on the order: in r²SCAN+U and on the same k-points, another state, with a net moment of 3.0 μB per formula unit, has a gap that is 0.18 eV narrower."]}, "run_times": {"this_property": ["Our DFT code, r²SCAN+U single point (16 atoms, 32 k-points, spin-polarised): 16 s on 4 vCPUs (Intel Xeon).", "Our DFT code, r²SCAN+U single point, 27 runs (spin-polarised): from 8 s (16 atoms, 32 k-points) to 39 s (32 atoms, 16 k-points) on 16 vCPUs, summing to 8.2 min.", "Our DFT code, PBEsol+U single point, 2 runs (16 atoms, spin-polarised): 6 s (32 k-points) and 27 s (196 k-points) on 4 vCPUs (Intel Xeon).", "Our DFT code, PBEsol+U relaxation (16 atoms, 32 k-points, spin-polarised, 5 steps): 19 s on 4 vCPUs (Intel Xeon).", "Our DFT code, PBEsol+U single point with band energies, 2 runs (16 atoms, 196 k-points, spin-polarised): 17 s (bands at 40 k-points) and 18 s (bands at 54 k-points) on 16 vCPUs.", "Our DFT code, PBEsol+U DFPT permittivity and Born charges with their ground state (16 atoms, 32 k-points, further k-points of its own for the field's response, spin-polarised): 21 s on 16 vCPUs (Intel Xeon).", "phonopy, phonon spectrum and thermal properties from given force constants (8 atoms): 3 s on 4 vCPUs (AMD EPYC).", "phonopy, phonon density of states from given force constants (8 atoms): 2 s on 4 vCPUs (AMD EPYC).", "phonopy, phonon dispersion from given force constants (8 atoms): 1 s on 4 vCPUs (AMD EPYC).", "Together these used 2.5 vCPU-hours."]}}